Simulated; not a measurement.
{"formula": "C5H4AgF3N2O3S", "space_group": "C2/c", "property": "electric field gradients and quadrupole couplings", "method": {"name": "r²SCAN+rVV10", "program": "dft", "known_error": "In our tests on 74 crystals, 83 quadrupole couplings of various elements lay typically 10% from the measured ones, and within 25% four times in five, though small ones can be far off."}, "notes": ["The gradients are for atoms at rest. Vzz is the tensor's principal value of largest size. A coupling is the size of eQVzz/h, for the isotope's tabulated quadrupole moment Q (Stone, IAEA, INDC(NDS)-0833, 2021). A site's number counts its element's sites in the structure's order.", "Our tests had no ²H, and no ¹⁴N in a molecule. Where water or a CH₃, NH₃ or NH₄ group turns, a measured coupling is an average, and can be far smaller.", "The remaining notes are on the crystal's structure and ground state.", "r²SCAN+rVV10 puts Cu's and Ag's filled d levels too high, so such a compound's gap is typically 0.6 to 1.1 eV too narrow, and can close."], "structure": {"cell": {"a": 17.877, "b": 5.166, "c": 18.887, "beta": 92.52}, "sites": [["Ag", "8f", 0.219, 0.1046, 0.2145], ["C", "8f", 0.0403, 0.1917, 0.6308], ["C", "8f", 0.119, 0.1737, 0.4233], ["C", "8f", 0.1313, 0.1959, 0.3513], ["C", "8f", 0.1505, 0.0348, 0.959], ["C", "8f", 0.1919, 0.2082, 0.9201], ["O", "8f", 0.1157, 0.4293, 0.0775], ["O", "8f", 0.134, 0.4777, 0.7049], ["O", "8f", 0.1845, 0.1849, 0.6169], ["N", "8f", 0.1722, 0.0255, 0.3171], ["N", "8f", 0.2021, 0.1781, 0.8514], ["H", "8f", 0.0855, 0.3159, 0.4498], ["H", "8f", 0.1092, 0.3527, 0.3186], ["H", "8f", 0.1434, 0.0679, 0.0147], ["H", "8f", 0.2182, 0.3786, 0.9436], ["S", "8f", 0.1281, 0.3797, 0.6326], ["F", "8f", 0.0178, 0.343, 0.8534], ["F", "8f", 0.0263, 0.0947, 0.5658], ["F", "8f", 0.0439, -0.0033, 0.6771]], "relaxed_in": "r²SCAN+rVV10", "starting_structure": "a measured one from the Crystallography Open Database"}, "values": {"sites": {"Ag": {"Vzz_1e21_V_per_m2": -16.1, "asymmetry": 0.41}, "C1": {"Vzz_1e21_V_per_m2": -3.92, "asymmetry": 0.04}, "C2": {"Vzz_1e21_V_per_m2": 3.98, "asymmetry": 0.1}, "C3": {"Vzz_1e21_V_per_m2": 3.41, "asymmetry": 0.76}, "C4": {"Vzz_1e21_V_per_m2": 4.3, "asymmetry": 0.21}, "C5": {"Vzz_1e21_V_per_m2": 3.25, "asymmetry": 0.71}, "O1": {"Vzz_1e21_V_per_m2": 11.6, "asymmetry": 0.33, "isotope": "17O", "quadrupole_coupling_size_MHz": 7.2, "highest_NQR_line_MHz": 2.12}, "O2": {"Vzz_1e21_V_per_m2": 11.8, "asymmetry": 0.35, "isotope": "17O", "quadrupole_coupling_size_MHz": 7.33, "highest_NQR_line_MHz": 2.15}, "O3": {"Vzz_1e21_V_per_m2": 12.0, "asymmetry": 0.19, "isotope": "17O", "quadrupole_coupling_size_MHz": 7.43, "highest_NQR_line_MHz": 2.21}, "N1": {"Vzz_1e21_V_per_m2": -8.5, "asymmetry": 0.22, "Vzz_axis": "at 46° to its shortest bond (to C)", "isotope": "14N", "quadrupole_coupling_size_MHz": 4.2, "highest_NQR_line_MHz": 3.38}, "N2": {"Vzz_1e21_V_per_m2": -8.63, "asymmetry": 0.21, "Vzz_axis": "at 46° to its shortest bond (to C)", "isotope": "14N", "quadrupole_coupling_size_MHz": 4.27, "highest_NQR_line_MHz": 3.42}, "H1": {"Vzz_1e21_V_per_m2": 2.8, "asymmetry": 0.04, "isotope": "2H", "quadrupole_coupling_size_MHz": 0.194, "highest_NQR_line_MHz": 0.147}, "H2": {"Vzz_1e21_V_per_m2": 2.73, "asymmetry": 0.07, "isotope": "2H", "quadrupole_coupling_size_MHz": 0.189, "highest_NQR_line_MHz": 0.145}, "H3": {"Vzz_1e21_V_per_m2": 2.75, "asymmetry": 0.05, "isotope": "2H", "quadrupole_coupling_size_MHz": 0.19, "highest_NQR_line_MHz": 0.145}, "H4": {"Vzz_1e21_V_per_m2": 2.77, "asymmetry": 0.06, "isotope": "2H", "quadrupole_coupling_size_MHz": 0.191, "highest_NQR_line_MHz": 0.146}, "S": {"Vzz_1e21_V_per_m2": 2.31, "asymmetry": 0.62, "isotope": "33S", "quadrupole_coupling_size_MHz": 3.87, "highest_NQR_line_MHz": 2.06}, "F1": {"Vzz_1e21_V_per_m2": 27.3, "asymmetry": 0.01}, "F2": {"Vzz_1e21_V_per_m2": 27.2, "asymmetry": 0.01}, "F3": {"Vzz_1e21_V_per_m2": 27.4, "asymmetry": 0.03}}}, "ground_state": {"method": "r²SCAN+rVV10", "program": "dft", "energy_above_hull_meV_per_atom": 325, "magnetic_order": "none"}, "notes_on_the_results": {"notes": ["By Löwdin's projections, N1's p orbital along the axis of Vzz holds 1.54 electrons, and the two across it 1.12 each on average; N2's p orbital along the axis of Vzz holds 1.54 electrons, and the two across it 1.12 each on average. These counts move charge from anions to cations, so they compare only between sites with like neighbours, and to about 0.03 electron. In our tests such counts followed large changes of a gradient, but not always those of about 10%.", "The remaining notes are on the crystal's structure and ground state.", "Its volume ends 9% smaller than in the measured structure from which it began. The calculation leaves out thermal and zero-point expansion."]}, "run_times": {"this_property": ["r²SCAN+rVV10 single point with electric field gradients (76 atoms, 48 k-points): 19 s on 16 vCPUs (AMD EPYC).", "r²SCAN+rVV10 single point (76 atoms, 48 k-points): 65 s on 16 vCPUs (Intel Xeon).", "Together these used 22 vCPU-minutes."]}}